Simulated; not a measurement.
{"formula": "Y3RhIr2", "space_group": "Cmmm", "property": "plasma frequency and Fermi velocity", "method": {"name": "r²SCAN", "program": "The DFT code and BoltzTraP2 26.3.1", "known_error": "In our tests on 28 metals, its plasma frequencies missed the measured ones by 13% in the median and were mostly too high, most of all in the magnets Fe and FeSn, at 1.7 and 2.6 times the measured."}, "notes": ["BoltzTraP2 interpolated the bands from 13393 irreducible k-points. The sums over the Fermi surface are at 300 K, without spin–orbit coupling, averaged over magnetic domains. The plasma frequency is Drude's, unscreened. All electrons are taken to have one mean free path λ, which isn't calculated. Correlations that make electrons heavier are left out.", "These are the figures of the magnetic order that is given, and can change much with that order."], "caution": "The crystal's structure or ground state is in some doubt; see the notes after the results.", "structure": {"cell": {"a": 4.821, "b": 14.467, "c": 3.431}, "sites": [["Y", "2a", 0, 0, 0], ["Y", "4i", 0, 0.3327, 0], ["Rh", "2c", 0.5, 0, 0.5], ["Ir", "4j", 0, 0.1659, 0.5]], "relaxed_in": "r²SCAN", "starting_structure": "a calculated one from the Alexandria database"}, "values": {"plasma_frequency_eV": 3.52, "rms_fermi_velocity_1e5_m_per_s": 5.16, "resistivity_times_mean_free_path_1e-16_ohm_m2": 22.7, "lowest_plasma_frequency_eV": 2.91, "highest_plasma_frequency_eV": 3.81, "resistivity_times_mean_free_path_along_best_axis_1e-16_ohm_m2": 19.8, "resistivity_times_mean_free_path_along_worst_axis_1e-16_ohm_m2": 31.3}, "ground_state": {"method": "r²SCAN", "program": "dft", "energy_above_hull_meV_per_atom": 8, "magnetic_order": "antiferromagnetic", "kind_of_order_is_decided_in_this_method": false}, "notes_on_the_results": {"notes": ["The plasma frequency is 3.81 eV along a, 3.78 along b and 2.91 along c, with a root mean square of 3.52. On their own k-mesh, these sums have 0.36 states per eV and atom at the Fermi level.", "The resistivity times λ is 19.8 × 10⁻¹⁶ Ω m² along a, 20.2 along b and 31.3 along c, with a harmonic mean of 22.7.", "The remaining notes are on the crystal's structure and ground state.", "The magnetic order is undecided, since the lowest states are too close to rank with confidence. Only some starts reach its moments, and DFT often gives such a metal moments that the real one lacks, so this one's may not be real.", "In its magnetic order, a distortion strains the crystal by up to 0.3%, which is averaged out in the structure that is given."]}, "run_times": {"this_property": ["r²SCAN single point with band energies, 52 runs (12 atoms, 384 k-points, spin-polarised): from 42 s to 2.1 min (both of those: bands at 478 k-points) on 16 vCPUs, summing to 59 min.", "BoltzTraP2, band interpolation and Boltzmann transport, 4 runs (12 atoms): from 11 s (22 bands, 95 irreducible k-points) to 34 s (24 bands, 1,728 irreducible k-points) on 4 vCPUs (AMD EPYC), summing to 80 s.", "BoltzTraP2, band interpolation and Boltzmann transport, 2 runs (12 atoms, 26 bands): 96 s (4,836 irreducible k-points) and 10 min (13,393 irreducible k-points) on 32 vCPUs (AMD EPYC).", "Together these used 22 vCPU-hours."]}}